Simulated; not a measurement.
{"formula": "V5Ru6Ga", "space_group": "Cmmm", "property": "plasma frequency and Fermi velocity", "method": {"name": "r²SCAN", "program": "The DFT code and BoltzTraP2 26.3.1", "known_error": "In our tests on 28 metals, its plasma frequencies missed the measured ones by 13% in the median and were mostly too high, most of all in the magnets Fe and FeSn, at 1.7 and 2.6 times the measured."}, "notes": ["BoltzTraP2 interpolated the bands from 1530 irreducible k-points. The sums over the Fermi surface are at 300 K, without spin–orbit coupling. The plasma frequency is Drude's, unscreened. All electrons are taken to have one mean free path λ, which isn't calculated. Correlations that make electrons heavier are left out.", "These are the figures of the magnetic order that is given, and can change much with that order.", "The remaining notes are on the crystal's structure and ground state.", "r²SCAN can give a metal moments that are too large, or that the real one lacks, and can choose the wrong order."], "values": {"plasma_frequency_eV": 3.37, "rms_fermi_velocity_1e5_m_per_s": 2.86, "resistivity_times_mean_free_path_1e-16_ohm_m2": 13.5, "lowest_plasma_frequency_eV": 2.82, "highest_plasma_frequency_eV": 3.72, "resistivity_times_mean_free_path_along_best_axis_1e-16_ohm_m2": 11.1, "resistivity_times_mean_free_path_along_worst_axis_1e-16_ohm_m2": 17.7, "spin_polarisation_of_current_percent": 29}, "structure": {"cell": {"a": 4.213, "b": 12.733, "c": 5.988}, "sites": [["V", "2a", 0, 0, 0], ["V", "4i", 0, 0.3294, 0], ["V", "4j", 0, 0.3351, 0.5], ["Ru", "4l", 0, 0.5, 0.2483], ["Ru", "8n", 0, 0.166, 0.2527], ["Ga", "2d", 0, 0, 0.5]], "relaxed_in": "r²SCAN", "starting_structure": "a calculated one from the Alexandria database"}, "ground_state": {"method": "r²SCAN", "program": "dft", "energy_above_hull_meV_per_atom": 15, "magnetic_order": "ferromagnetic"}, "notes_on_the_results": {"notes": ["The plasma frequency is 3.72 eV along a, 3.50 along c and 2.82 along b, with a root mean square of 3.37.", "The resistivity times λ is 11.1 × 10⁻¹⁶ Ω m² along a, 13.2 along c and 17.7 along b, with a harmonic mean of 13.5.", "The mean plasma frequency is 2.71 eV for the majority spin and 2.00 eV for the minority spin, which add in squares. In these sums the two spins have 0.58 and 0.13 states per eV and atom, with root-mean-square velocities of 2.54 and 4.00 × 10⁵ m/s. With one relaxation time, the current's spin polarisation is 29%, in favour of the majority spin."]}, "run_times": {"this_property": ["r²SCAN single point with band energies, 11 runs (12 atoms, 576 k-points, spin-polarised): from 24 s (bands at 99 k-points) to 57 s (bands at 320 k-points) on 16 vCPUs (AMD EPYC), summing to 7.5 min.", "BoltzTraP2, band interpolation and Boltzmann transport, 4 runs (12 atoms, 20 bands): from 7 s (99 irreducible k-points) to 19 s (1,530 irreducible k-points) on 4 vCPUs (AMD EPYC), summing to 40 s.", "Together these used 2.1 vCPU-hours."]}}